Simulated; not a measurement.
{"formula": "SrPd3Al2", "space_group": "Cmcm", "property": "orbital make-up of the electronic states", "method": {"name": "r²SCAN, with Löwdin's projections of the states", "program": "our DFT code", "known_error": "In our tests on 61 crystals, our DFT code and VASP agreed within 0.05 eV on a centre and 1 point on a share nine times in ten, but another choice of orbitals often changes a share by 10 to 60% of itself, and typically moves a centre by 0.1 eV, or by 0.3 for an early metal's d and 0.7 for a metal's p."}, "notes": ["Our DFT code projects the states on free atoms' orbitals, made orthogonal by Löwdin's method, and our own script averages over energy, so counts and shares are approximate.", "A shell's centre is the mean energy of the middle 80% of its filled states, over all its element's atoms, and its marks are the means around their 10% and 90% points. Its count includes its share of the bonds, so a formally empty shell has one too.", "Energies are from the Fermi level, and states are counted down to −12 eV, or −17 for Al 3p. A shell may have gaps between its marks, so its centre is a mean and needn't be a level. Weight in a distant band can pull a mark far out, and the centre too.", "Densities of states are of both spins, and are converged to about 5%, except beside narrow peaks and in dips. Those at the Fermi level are averaged over about 0.1 eV, so beside a steep edge they take in its tail.", "The rest of the states lies in shells that aren't named, such as most elements' outer s, or in no orbital, as between the atoms. Most metals' empty p shells aren't projected on, so their neighbours' counts and shares take in part of that weight.", "The empty d shell of Sr is projected on for the shares, and not for the counts.", "The d shell of Sr is wide enough to take in part of the neighbours' states, so its weight at the Fermi level can be too high."], "values": {"filled_shells": {"Pd 4d": {"electrons_per_atom": 9.5, "centre_eV": -3.32, "lower_mark_eV": -4.8, "upper_mark_eV": -1.9}, "Al 3p": {"electrons_per_atom": 2.2, "centre_eV": -3.34, "lower_mark_eV": -6.5, "upper_mark_eV": -0.6}}, "states_at_the_fermi_level_per_eV_per_atom": 0.39, "mean_states_per_eV_per_atom_in_ranges_from_the_fermi_level": {"−1.5 to 0 eV": 0.4, "−0.3 to 0 eV": 0.27, "0 to 0.3 eV": 0.49, "0 to 1.5 eV": 0.43}, "shares_at_the_fermi_level_percent": {"Al 3p": 41, "Pd 4d": 23, "Sr 4d": 14, "the rest": 21}, "states_at_the_fermi_level_per_eV_per_atom_of_its_element": {"Sr 4d": 0.32, "Pd 4d": 0.18, "Al 3p": 0.49}}, "structure": {"cell": {"a": 10.527, "b": 8.174, "c": 5.443}, "sites": [["Sr", "4c", 0, 0.181, 0.25], ["Pd", "4c", 0, 0.5652, 0.25], ["Pd", "8g", 0.2014, 0.7771, 0.25], ["Al", "8e", 0.2988, 0, 0]], "relaxed_in": "r²SCAN", "starting_structure": "a calculated one from the Alexandria database"}, "ground_state": {"method": "r²SCAN", "program": "our DFT code", "energy_above_hull_meV_per_atom": 49, "magnetic_order": "none"}, "notes_on_the_results": {"notes": ["Within 1.5 eV of the Fermi level the density of states, per eV and atom and averaged over about 0.1 eV, is highest (0.68) at the lower end of that range. Within 1.5 eV of the Fermi level it is lowest (0.25) at −0.20 eV.", "The remaining notes are on the crystal's structure and ground state.", "The crystal lies 49 meV per atom above another structure of this formula, one built by analogy with a form of SrPt₃Al₂, in space group P6/mmm."]}, "run_times": {"this_property": ["Our DFT code, r²SCAN single point with density of states, 2 runs (12 atoms, 252 k-points, 1,200-point k-mesh for the density of states): 34 to 38 s each on 16 vCPUs (Intel Xeon).", "Of these, the runs added for the analysis of the shells (methods run: r²SCAN) used 10 vCPU-minutes.", "Of these, the runs added for the analysis of the Fermi level (methods run: r²SCAN) used 9.1 vCPU-minutes.", "A calculation may also rest on runs that weren't added for it."]}}